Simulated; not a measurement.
{"pair": "P–Ar", "atomic_numbers": [15, 18], "series": ["Short-range repulsion between P and another atom", "Short-range repulsion between Ar and another atom"], "about": "The energy of two neutral atoms as they're pushed together, over that of the separate atoms in the same method. It sets how an ion scatters and slows in plasma etching, sputtering and implantation. Each value is that of the lowest electronic state found with the nuclei at rest. A real collision can be too fast to stay in that state, and can eject electrons, and in a solid the neighbours change the last few eV.", "method": "All-electron calculations in PySCF, spin-unrestricted, with scalar relativity (spin-free X2C), Gaussian nuclei, density fitting and no spin–orbit coupling. The basis is Dyall's uncontracted all-electron triple-zeta one, to which we added even-tempered diffuse functions, and d and f functions in its gaps. It has no counterpoise correction. Of the functionals, r²SCAN is the main one, and only ωB97M-V has a term for dispersion.", "search": "At each distance r²SCAN searched the spins and the numbers of filled σ, π, δ and φ orbitals, in the like double-zeta basis, with real orbitals and the symmetry C2v. It moved one electron at a time, tried the neighbouring distances' configurations and orbitals, and tried opposite spins on the two atoms. The other methods ranked up to twelve of its configurations within 2 eV of its lowest, in that basis. Its own lowest few and each of theirs were then run in the triple-zeta basis, where each method gives its lowest. They all start from r²SCAN's orbitals, so they can miss a state that it puts higher or lacks, as where Hartree–Fock would part the two spins further, or slide into another of the same symmetry. No solution's stability was tested, so one may be a saddle point, and too high. For each free atom, up to eight within 2 eV were run in every method. A d-block atom was also run from every high-spin filling of its s and d orbitals, and of their hybrids. Under about 100 eV, Hartree–Fock then made a like search of its own for the pair, and gives the lower of its two results. MP2 and CCSD(T) weren't run on that search's states.", "correlated_methods": "CCSD(T) is unrestricted MP2 in the triple-zeta basis, plus the difference between CCSD(T) and MP2 in the double-zeta one, without its highest empty orbitals. For the pair it's the lowest over the configurations that are lowest in r²SCAN, ωB97M-V or MP2. A run with an amplitude over 0.6 has broken down, and isn't counted, for the pair or for an atom. CCSD(T) also needs the same Hartree–Fock determinant in both bases. So under 100 eV it isn't given where a jump in the difference between their MP2 correlation energies suggests otherwise, as at about 0.2% of points. MP2 and CCSD(T) correlate all 33 electrons.", "formulas": "ZBL, Kr–C and Molière aren't calculations of this pair. They're the general screened Coulomb formulas that simulators of sputtering and implantation use, with the last two on Firsov's screening length, as in SDTrimSP's manual (Mutzke et al., report IPP 2019-02).", "numerical_checks": "A sample of 89 pairs was searched again, about twice as widely. Atoms with open d shells are the hardest to search, and there is one such atom in 39 of those pairs, and two in 14. Of the sample's 1845 distances, the second search was over 0.05 eV lower at 5 (at worst by 0.08 eV, for Mg–La at 2.2 Å, or 4% of its energy of 2.11 eV), and the first at 4 (at worst by 0.12 eV, for Br–Zr at 2 Å, or 7.1% of its energy of -1.67 eV). At 24 test geometries of 12 pairs, a much finer grid, exact integrals on the same density, and dropping fewer nearly dependent functions each moved r²SCAN's repulsion by at most 0.004 eV, and at most 0.7%.", "lab_check": "This sort of pair hasn't been checked against measurements, which we have only for pairs of noble gases. Pairs of noble gases missed our check against 26 curves of 14 pairs, which were fitted to the scattering of fast beams between 1954 and 1974, and mostly come from one review (Leonas, Sov. Phys. Usp. 15, 266 (1973)). At the middles of those curves, from 0.4 to 78 eV, r²SCAN's closest approach is off by a mean 5.4% (the mark was 5%, the signed mean is +3.7% and the worst 13%), CCSD(T)'s by 5.4% and the ZBL formula's by 9.7%. In its changes between pairs, of a mean 0.61 Å, r²SCAN is off by 21% (the mark was a third), with the right sign in 219 of the 222 over 0.1 Å.", "free_atoms_in_r²SCAN": {"P": {"spin": 3, "highest_filled_level_eV": -6.68}, "Ar": {"spin": 0, "highest_filled_level_eV": -10.71}}, "energies_eV": [{"distance_Å": 0.15, "r²SCAN": 9680.5, "LDA": 9664.3, "PBE0": 9679.2, "ωB97M-V": 9683.7, "Hartree–Fock": 9692.8, "MP2": 9683.5, "CCSD(T)": 9684.6, "ZBL": 9299.1, "Kr–C": 9573.5, "Molière": 9177.1}, {"distance_Å": 0.2, "r²SCAN": 5570.9, "LDA": 5556.7, "PBE0": 5569.0, "ωB97M-V": 5572.8, "Hartree–Fock": 5580.0, "MP2": 5571.4, "CCSD(T)": 5572.7, "ZBL": 5385.6, "Kr–C": 5610.2, "Molière": 5407.2}, {"distance_Å": 0.25, "r²SCAN": 3512.3, "LDA": 3499.5, "PBE0": 3510.5, "ωB97M-V": 3513.6, "Hartree–Fock": 3520.1, "MP2": 3512.3, "CCSD(T)": 3513.5, "ZBL": 3385.2, "Kr–C": 3583.1, "Molière": 3495.8}, {"distance_Å": 0.3, "r²SCAN": 2400.5, "LDA": 2388.3, "PBE0": 2398.5, "ωB97M-V": 2401.2, "Hartree–Fock": 2407.8, "MP2": 2400.5, "CCSD(T)": 2401.6, "ZBL": 2247.7, "Kr–C": 2419.5, "Molière": 2408.1}, {"distance_Å": 0.35, "r²SCAN": 1740.9, "LDA": 1730.0, "PBE0": 1739.9, "ωB97M-V": 1741.8, "Hartree–Fock": 1751.5, "MP2": 1742.6, "CCSD(T)": 1743.7, "ZBL": 1553.8, "Kr–C": 1699.1, "Molière": 1736.2}, {"distance_Å": 0.4, "r²SCAN": 1243.4, "LDA": 1235.0, "PBE0": 1242.5, "ωB97M-V": 1243.9, "Hartree–Fock": 1250.5, "MP2": 1244.1, "CCSD(T)": 1244.8, "ZBL": 1108.6, "Kr–C": 1228.6, "Molière": 1294.5}, {"distance_Å": 0.45, "r²SCAN": 903.2, "LDA": 896.3, "PBE0": 902.6, "ωB97M-V": 903.6, "Hartree–Fock": 909.0, "MP2": 903.6, "CCSD(T)": 904.1, "ZBL": 811.3, "Kr–C": 909.1, "Molière": 989.7}, {"distance_Å": 0.5, "r²SCAN": 673.8, "LDA": 668.0, "PBE0": 673.4, "ωB97M-V": 674.2, "Hartree–Fock": 678.9, "MP2": 674.1, "CCSD(T)": 674.4, "ZBL": 606.3, "Kr–C": 685.5, "Molière": 771.2}, {"distance_Å": 0.6, "r²SCAN": 404.6, "LDA": 400.0, "PBE0": 404.4, "ωB97M-V": 404.9, "Hartree–Fock": 409.0, "MP2": 404.9, "CCSD(T)": 405.0, "ZBL": 356.1, "Kr–C": 407.9, "Molière": 487.8}, {"distance_Å": 0.7, "r²SCAN": 263.9, "LDA": 259.9, "PBE0": 263.6, "ωB97M-V": 264.0, "Hartree–Fock": 267.7, "MP2": 264.3, "CCSD(T)": 264.2, "ZBL": 220.2, "Kr–C": 254.6, "Molière": 320.3}, {"distance_Å": 0.8, "r²SCAN": 180.9, "LDA": 177.8, "PBE0": 180.8, "ωB97M-V": 181.4, "Hartree–Fock": 184.5, "MP2": 181.8, "CCSD(T)": 181.6, "ZBL": 141.4, "Kr–C": 165.0, "Molière": 215.6}, {"distance_Å": 0.9, "r²SCAN": 124.3, "LDA": 121.6, "PBE0": 124.2, "ωB97M-V": 124.7, "Hartree–Fock": 127.8, "MP2": 124.9, "CCSD(T)": 125.0, "ZBL": 93.59, "Kr–C": 110.1, "Molière": 147.7}, {"distance_Å": 1.0, "r²SCAN": 82.66, "LDA": 80.14, "PBE0": 82.44, "ωB97M-V": 82.8, "Hartree–Fock": 86.18, "MP2": 82.99, "CCSD(T)": 82.99, "ZBL": 63.4, "Kr–C": 75.21, "Molière": 102.6}, {"distance_Å": 1.1, "r²SCAN": 53.92, "LDA": 51.79, "PBE0": 53.75, "ωB97M-V": 54.04, "Hartree–Fock": 57.04, "MP2": 54.27, "CCSD(T)": 54.42, "ZBL": 43.8, "Kr–C": 52.36, "Molière": 71.97}, {"distance_Å": 1.2, "r²SCAN": 35.07, "LDA": 33.27, "PBE0": 34.95, "ωB97M-V": 35.16, "Hartree–Fock": 37.8, "MP2": 35.45, "CCSD(T)": 35.58, "ZBL": 30.77, "Kr–C": 37.0, "Molière": 50.93}, {"distance_Å": 1.3, "r²SCAN": 22.95, "LDA": 21.42, "PBE0": 22.87, "ωB97M-V": 23.02, "Hartree–Fock": 25.38, "MP2": 23.37, "CCSD(T)": 23.47, "ZBL": 21.94, "Kr–C": 26.47, "Molière": 36.3}, {"distance_Å": 1.4, "r²SCAN": 15.22, "LDA": 13.89, "PBE0": 15.16, "ωB97M-V": 15.27, "Hartree–Fock": 17.39, "MP2": 15.65, "CCSD(T)": 15.73, "ZBL": 15.86, "Kr–C": 19.12, "Molière": 26.02}, {"distance_Å": 1.5, "r²SCAN": 10.3, "LDA": 9.119, "PBE0": 10.24, "ωB97M-V": 10.32, "Hartree–Fock": 12.25, "MP2": 10.73, "CCSD(T)": 10.77, "ZBL": 11.6, "Kr–C": 13.93, "Molière": 18.75}, {"distance_Å": 1.6, "r²SCAN": 7.156, "LDA": 6.092, "PBE0": 7.097, "ωB97M-V": 7.141, "Hartree–Fock": 8.928, "MP2": 7.58, "CCSD(T)": 7.593, "ZBL": 8.587, "Kr–C": 10.21, "Molière": 13.58}, {"distance_Å": 1.8, "r²SCAN": 3.862, "LDA": 2.954, "PBE0": 3.794, "ωB97M-V": 3.775, "Hartree–Fock": 5.342, "MP2": 4.255, "CCSD(T)": 4.217, "ZBL": 4.852, "Kr–C": 5.575, "Molière": 7.194}, {"distance_Å": 2.0, "r²SCAN": 2.524, "LDA": 1.719, "PBE0": 2.441, "ωB97M-V": 2.357, "Hartree–Fock": 3.761, "MP2": 2.869, "CCSD(T)": 2.784, "ZBL": 2.844, "Kr–C": 3.094, "Molière": 3.86}, {"distance_Å": 2.2, "r²SCAN": 2.011, "LDA": 1.29, "PBE0": 1.913, "ωB97M-V": 1.765, "Hartree–Fock": 2.777, "MP2": 2.202, "CCSD(T)": 2.168, "ZBL": 1.721, "Kr–C": 1.738, "Molière": 2.092}, {"distance_Å": 2.4, "r²SCAN": 1.147, "LDA": 0.749, "PBE0": 1.123, "ωB97M-V": 1.192, "Hartree–Fock": 1.652, "MP2": 1.231, "CCSD(T)": 1.26, "ZBL": 1.069, "Kr–C": 0.985, "Molière": 1.143}, {"distance_Å": 2.6, "r²SCAN": 0.63, "LDA": 0.33, "PBE0": 0.614, "ωB97M-V": 0.647, "Hartree–Fock": 0.965, "MP2": 0.664, "CCSD(T)": 0.686, "ZBL": 0.678, "Kr–C": 0.563, "Molière": 0.629}, {"distance_Å": 2.8, "r²SCAN": 0.333, "LDA": 0.115, "PBE0": 0.327, "ωB97M-V": 0.337, "Hartree–Fock": 0.555, "MP2": 0.342, "CCSD(T)": 0.358, "ZBL": 0.438, "Kr–C": 0.323, "Molière": 0.348}, {"distance_Å": 3.0, "r²SCAN": 0.168, "LDA": 0.012, "PBE0": 0.169, "ωB97M-V": 0.166, "Hartree–Fock": 0.315, "MP2": 0.165, "CCSD(T)": 0.176, "ZBL": 0.287, "Kr–C": 0.187, "Molière": 0.194}, {"distance_Å": 3.25, "r²SCAN": 0.064, "LDA": -0.036, "PBE0": 0.07, "ωB97M-V": 0.06, "Hartree–Fock": 0.153, "MP2": 0.056, "CCSD(T)": 0.062, "ZBL": 0.172, "Kr–C": 0.095, "Molière": 0.094}, {"distance_Å": 3.5, "r²SCAN": 0.019, "LDA": -0.045, "PBE0": 0.025, "ωB97M-V": 0.016, "Hartree–Fock": 0.073, "MP2": 0.01, "CCSD(T)": 0.013, "ZBL": 0.104, "Kr–C": 0.048, "Molière": 0.046}], "closest_approach": {"about": "The turning point of a head-on collision with that energy in the centre-of-mass frame, by interpolating each method's energies.", "values": [{"energy_eV": 1, "distance_Å": {"r²SCAN": 2.447, "LDA": 2.306, "PBE0": 2.44, "ωB97M-V": 2.464, "Hartree–Fock": 2.587, "MP2": 2.469, "CCSD(T)": 2.478, "ZBL": 2.429, "Kr–C": 2.395, "Molière": 2.445}, "formulas'_errors_in_%_of_r²SCAN's_distance": {"ZBL": -0.7, "Kr–C": -2.1, "Molière": -0.1}, "of_the_methods_but_Hartree–Fock": {"spread_in_%_of_r²SCAN's_distance": 7.1, "against_ZBL": "they disagree on the sign"}}, {"energy_eV": 3, "distance_Å": {"r²SCAN": 1.906, "LDA": 1.795, "PBE0": 1.895, "ωB97M-V": 1.888, "Hartree–Fock": 2.155, "MP2": 1.973, "CCSD(T)": 1.956, "ZBL": 1.979, "Kr–C": 2.011, "Molière": 2.082}, "formulas'_errors_in_%_of_r²SCAN's_distance": {"ZBL": 3.8, "Kr–C": 5.5, "Molière": 9.2}, "of_the_methods_but_Hartree–Fock": {"spread_in_%_of_r²SCAN's_distance": 9.3, "against_ZBL": "all stop the atoms closer together"}}, {"energy_eV": 10, "distance_Å": {"r²SCAN": 1.508, "LDA": 1.478, "PBE0": 1.506, "ωB97M-V": 1.508, "Hartree–Fock": 1.562, "MP2": 1.52, "CCSD(T)": 1.521, "ZBL": 1.549, "Kr–C": 1.607, "Molière": 1.696}, "formulas'_errors_in_%_of_r²SCAN's_distance": {"ZBL": 2.7, "Kr–C": 6.6, "Molière": 12.5}, "of_the_methods_but_Hartree–Fock": {"spread_in_%_of_r²SCAN's_distance": 2.8, "against_ZBL": "all stop the atoms closer together"}}, {"energy_eV": 30, "distance_Å": {"r²SCAN": 1.237, "LDA": 1.223, "PBE0": 1.236, "ωB97M-V": 1.237, "Hartree–Fock": 1.257, "MP2": 1.24, "CCSD(T)": 1.241, "ZBL": 1.207, "Kr–C": 1.262, "Molière": 1.357}, "formulas'_errors_in_%_of_r²SCAN's_distance": {"ZBL": -2.4, "Kr–C": 2.1, "Molière": 9.7}, "of_the_methods_but_Hartree–Fock": {"spread_in_%_of_r²SCAN's_distance": 1.4, "against_ZBL": "all stop the atoms farther apart"}}, {"energy_eV": 100, "distance_Å": {"r²SCAN": 0.954, "LDA": 0.948, "PBE0": 0.954, "ωB97M-V": 0.955, "Hartree–Fock": 0.963, "MP2": 0.955, "CCSD(T)": 0.955, "ZBL": 0.884, "Kr–C": 0.925, "Molière": 1.007}, "formulas'_errors_in_%_of_r²SCAN's_distance": {"ZBL": -7.4, "Kr–C": -3.1, "Molière": 5.6}, "of_the_methods_but_Hartree–Fock": {"spread_in_%_of_r²SCAN's_distance": 0.8, "against_ZBL": "all stop the atoms farther apart"}}, {"energy_eV": 300, "distance_Å": {"r²SCAN": 0.669, "LDA": 0.665, "PBE0": 0.668, "ωB97M-V": 0.669, "Hartree–Fock": 0.672, "MP2": 0.669, "CCSD(T)": 0.669, "ZBL": 0.635, "Kr–C": 0.664, "Molière": 0.716}, "formulas'_errors_in_%_of_r²SCAN's_distance": {"ZBL": -5.1, "Kr–C": -0.7, "Molière": 7.1}, "of_the_methods_but_Hartree–Fock": {"spread_in_%_of_r²SCAN's_distance": 0.5, "against_ZBL": "all stop the atoms farther apart"}}, {"energy_eV": 1000, "distance_Å": {"r²SCAN": 0.4337, "LDA": 0.4325, "PBE0": 0.4335, "ωB97M-V": 0.4337, "Hartree–Fock": 0.4346, "MP2": 0.4337, "CCSD(T)": 0.4338, "ZBL": 0.4161, "Kr–C": 0.4338, "Molière": 0.448}, "formulas'_errors_in_%_of_r²SCAN's_distance": {"ZBL": -4.0, "Kr–C": 0.0, "Molière": 3.3}, "of_the_methods_but_Hartree–Fock": {"spread_in_%_of_r²SCAN's_distance": 0.3, "against_ZBL": "all stop the atoms farther apart"}}, {"energy_eV": 3000, "distance_Å": {"r²SCAN": 0.2696, "LDA": 0.2691, "PBE0": 0.2696, "ωB97M-V": 0.2697, "Hartree–Fock": 0.27, "MP2": 0.2696, "CCSD(T)": 0.2697, "ZBL": 0.2642, "Kr–C": 0.2719, "Molière": 0.2697}, "formulas'_errors_in_%_of_r²SCAN's_distance": {"ZBL": -2.0, "Kr–C": 0.8, "Molière": 0.0}, "of_the_methods_but_Hartree–Fock": {"spread_in_%_of_r²SCAN's_distance": 0.2, "against_ZBL": "all stop the atoms farther apart"}}]}, "momentum_transfer_cross_section": {"about": "The classical scattering integral of 1 − cos θ over the impact area, at that energy in the centre-of-mass frame, by our own quadrature. A calculated curve counts only where it's positive, so the pair's attraction is left out. The nuclear stopping is the energy that the moving atom loses to one at rest, integrated over the impact area, and so is that area times half its loss in a head-on collision. It's for the elements' mean masses, and leaves out electronic stopping.", "values": [{"energy_eV": 100, "area_Å²": {"r²SCAN": 3.37, "LDA": 3.33, "PBE0": 3.37, "ωB97M-V": 3.37, "Hartree–Fock": 3.44, "MP2": 3.38, "CCSD(T)": 3.38, "ZBL": 3.0, "Kr–C": 3.29, "Molière": 3.88}, "formulas'_errors_in_%_of_r²SCAN's_area": {"ZBL": -11.1, "Kr–C": -2.4, "Molière": 15.1}, "nuclear_stopping": {"P on Ar": {"energy_in_the_laboratory_eV": 178, "eV_Å²": {"r²SCAN": 294.0, "ZBL": 262.0}}, "Ar on P": {"energy_in_the_laboratory_eV": 229, "eV_Å²": {"r²SCAN": 380.0, "ZBL": 338.0}}}}, {"energy_eV": 300, "area_Å²": {"r²SCAN": 1.86, "LDA": 1.84, "PBE0": 1.86, "ωB97M-V": 1.86, "Hartree–Fock": 1.88, "MP2": 1.86, "CCSD(T)": 1.86, "ZBL": 1.61, "Kr–C": 1.76, "Molière": 2.08}, "formulas'_errors_in_%_of_r²SCAN's_area": {"ZBL": -13.5, "Kr–C": -5.1, "Molière": 12.1}, "nuclear_stopping": {"P on Ar": {"energy_in_the_laboratory_eV": 533, "eV_Å²": {"r²SCAN": 487.0, "ZBL": 422.0}}, "Ar on P": {"energy_in_the_laboratory_eV": 687, "eV_Å²": {"r²SCAN": 628.0, "ZBL": 544.0}}}}, {"energy_eV": 1000, "area_Å²": {"r²SCAN": 0.796, "LDA": 0.791, "PBE0": 0.796, "ωB97M-V": 0.797, "Hartree–Fock": 0.801, "MP2": 0.797, "CCSD(T)": 0.797, "ZBL": 0.73, "Kr–C": 0.797, "Molière": 0.89}, "formulas'_errors_in_%_of_r²SCAN's_area": {"ZBL": -8.4, "Kr–C": 0.1, "Molière": 11.7}, "nuclear_stopping": {"P on Ar": {"energy_in_the_laboratory_eV": 1775, "eV_Å²": {"r²SCAN": 696.0, "ZBL": 637.0}}, "Ar on P": {"energy_in_the_laboratory_eV": 2290, "eV_Å²": {"r²SCAN": 897.0, "ZBL": 822.0}}}}, {"energy_eV": 3000, "area_Å²": {"r²SCAN": 0.34, "LDA": 0.338, "PBE0": 0.34, "ωB97M-V": 0.34, "Hartree–Fock": 0.341, "MP2": 0.34, "CCSD(T)": 0.34, "ZBL": 0.315, "Kr–C": 0.339, "Molière": 0.348}, "formulas'_errors_in_%_of_r²SCAN's_area": {"ZBL": -7.3, "Kr–C": -0.3, "Molière": 2.3}, "nuclear_stopping": {"P on Ar": {"energy_in_the_laboratory_eV": 5326, "eV_Å²": {"r²SCAN": 891.0, "ZBL": 826.0}}, "Ar on P": {"energy_in_the_laboratory_eV": 6869, "eV_Å²": {"r²SCAN": 1150.0, "ZBL": 1060.0}}}}]}, "electronic_states": {"about": "In r²SCAN. The screening is the energy as a share of the bare nuclei's repulsion. The spin is the excess of electrons with one spin over those with the other, or 2S. Where S² is well over S(S + 1), the determinant mixes several spin states, and its spin needn't be the true ground state's. Other methods' spins are given where their lowest configuration's differs. A dipole is positive if the second atom's end is. The next configuration's energy is over the lowest's, and is given only where one that was run lies within 1 eV. It has to differ in its numbers of σ, π, δ or φ electrons, or of doubly filled orbitals.", "values": [{"distance_Å": 0.15, "screening": 0.373, "electrons": "16 σ, 13 π, 4 δ", "spin": 3, "S²": 3.75, "highest_filled_level_eV": -3.55, "dipole_D": -0.85, "spin_in_other_methods": {"LDA": 1, "ωB97M-V": 1, "MP2": 1, "CCSD(T)": 1}, "next_configuration_eV": 0.1, "starts_tried": 11}, {"distance_Å": 0.2, "screening": 0.287, "electrons": "17 σ, 12 π, 4 δ", "spin": 1, "S²": 0.75, "highest_filled_level_eV": -2.53, "dipole_D": -1.68, "next_configuration_eV": 0.54, "starts_tried": 6}, {"distance_Å": 0.25, "screening": 0.226, "electrons": "17 σ, 12 π, 4 δ", "spin": 1, "S²": 0.75, "highest_filled_level_eV": -2.34, "dipole_D": -2.11, "next_configuration_eV": 0.49, "starts_tried": 6}, {"distance_Å": 0.3, "screening": 0.185, "electrons": "17 σ, 12 π, 4 δ", "spin": 1, "S²": 0.75, "highest_filled_level_eV": -2.26, "dipole_D": -2.44, "next_configuration_eV": 0.44, "starts_tried": 7}, {"distance_Å": 0.35, "screening": 0.157, "electrons": "17 σ, 12 π, 4 δ", "spin": 1, "S²": 0.75, "highest_filled_level_eV": -4.5, "dipole_D": 0.37, "starts_tried": 8}, {"distance_Å": 0.4, "screening": 0.128, "electrons": "18 σ, 12 π, 3 δ", "spin": 1, "S²": 0.75, "highest_filled_level_eV": -7.4, "dipole_D": 0.74, "starts_tried": 8}, {"distance_Å": 0.45, "screening": 0.105, "electrons": "18 σ, 12 π, 3 δ", "spin": 1, "S²": 0.75, "highest_filled_level_eV": -7.13, "dipole_D": 0.7, "starts_tried": 7}, {"distance_Å": 0.5, "screening": 0.0867, "electrons": "18 σ, 12 π, 3 δ", "spin": 1, "S²": 0.75, "highest_filled_level_eV": -6.06, "dipole_D": 0.73, "starts_tried": 7}, {"distance_Å": 0.6, "screening": 0.0624, "electrons": "18 σ, 12 π, 3 δ", "spin": 1, "S²": 0.75, "highest_filled_level_eV": -3.94, "dipole_D": 1.01, "starts_tried": 14}, {"distance_Å": 0.7, "screening": 0.0475, "electrons": "18 σ, 12 π, 3 δ", "spin": 1, "S²": 0.75, "highest_filled_level_eV": -2.5, "dipole_D": 1.31, "spin_in_other_methods": {"Hartree–Fock": 3}, "next_configuration_eV": 0.15, "starts_tried": 21}, {"distance_Å": 0.8, "screening": 0.0372, "electrons": "18 σ, 14 π, 1 δ", "spin": 3, "S²": 3.76, "highest_filled_level_eV": -3.58, "dipole_D": 3.19, "next_configuration_eV": 0.18, "starts_tried": 25}, {"distance_Å": 0.9, "screening": 0.0288, "electrons": "18 σ, 14 π, 1 δ", "spin": 3, "S²": 3.77, "highest_filled_level_eV": -2.52, "dipole_D": 2.74, "spin_in_other_methods": {"LDA": 1, "ωB97M-V": 1, "MP2": 1, "CCSD(T)": 1}, "next_configuration_eV": 0.15, "starts_tried": 18}, {"distance_Å": 1.0, "screening": 0.0213, "electrons": "18 σ, 15 π", "spin": 1, "S²": 0.76, "highest_filled_level_eV": -2.8, "dipole_D": 3.14, "starts_tried": 14}, {"distance_Å": 1.1, "screening": 0.0153, "electrons": "18 σ, 15 π", "spin": 1, "S²": 0.76, "highest_filled_level_eV": -2.95, "dipole_D": 3.31, "starts_tried": 14}, {"distance_Å": 1.2, "screening": 0.0108, "electrons": "18 σ, 15 π", "spin": 1, "S²": 0.76, "highest_filled_level_eV": -3.15, "dipole_D": 3.49, "starts_tried": 10}, {"distance_Å": 1.3, "screening": 0.00767, "electrons": "18 σ, 15 π", "spin": 1, "S²": 0.76, "highest_filled_level_eV": -3.34, "dipole_D": 3.64, "starts_tried": 9}, {"distance_Å": 1.4, "screening": 0.00548, "electrons": "18 σ, 15 π", "spin": 1, "S²": 0.76, "highest_filled_level_eV": -3.52, "dipole_D": 3.73, "starts_tried": 8}, {"distance_Å": 1.5, "screening": 0.00397, "electrons": "18 σ, 15 π", "spin": 1, "S²": 0.76, "highest_filled_level_eV": -3.68, "dipole_D": 3.75, "starts_tried": 8}, {"distance_Å": 1.6, "screening": 0.00295, "electrons": "18 σ, 15 π", "spin": 1, "S²": 0.76, "highest_filled_level_eV": -3.81, "dipole_D": 3.7, "starts_tried": 8}, {"distance_Å": 1.8, "screening": 0.00179, "electrons": "18 σ, 15 π", "spin": 1, "S²": 0.76, "highest_filled_level_eV": -4.02, "dipole_D": 3.44, "starts_tried": 8}, {"distance_Å": 2.0, "screening": 0.0013, "electrons": "18 σ, 15 π", "spin": 1, "S²": 0.76, "highest_filled_level_eV": -4.19, "dipole_D": 3.01, "next_configuration_eV": 1.0, "starts_tried": 9}, {"distance_Å": 2.2, "screening": 0.00114, "electrons": "18 σ, 15 π", "spin": 1, "S²": 0.76, "highest_filled_level_eV": -4.36, "dipole_D": 2.51, "spin_in_other_methods": {"Hartree–Fock": 3, "MP2": 3}, "next_configuration_eV": 0.02, "starts_tried": 10}, {"distance_Å": 2.4, "screening": 0.000708, "electrons": "19 σ, 14 π", "spin": 3, "S²": 3.75, "highest_filled_level_eV": -4.95, "dipole_D": 1.49, "next_configuration_eV": 0.7, "starts_tried": 10}, {"distance_Å": 2.6, "screening": 0.000421, "electrons": "19 σ, 14 π", "spin": 3, "S²": 3.75, "highest_filled_level_eV": -5.56, "dipole_D": 1.0, "starts_tried": 11}, {"distance_Å": 2.8, "screening": 0.00024, "electrons": "19 σ, 14 π", "spin": 3, "S²": 3.75, "highest_filled_level_eV": -5.98, "dipole_D": 0.66, "starts_tried": 11}, {"distance_Å": 3.0, "screening": 0.000129, "electrons": "19 σ, 14 π", "spin": 3, "S²": 3.75, "highest_filled_level_eV": -6.26, "dipole_D": 0.42, "starts_tried": 11}, {"distance_Å": 3.25, "screening": 5.36e-05, "electrons": "19 σ, 14 π", "spin": 3, "S²": 3.75, "highest_filled_level_eV": -6.46, "dipole_D": 0.23, "starts_tried": 11}, {"distance_Å": 3.5, "screening": 1.74e-05, "electrons": "19 σ, 14 π", "spin": 3, "S²": 3.75, "highest_filled_level_eV": -6.58, "dipole_D": 0.12, "starts_tried": 11}]}, "convergence_with_the_basis": [{"distance_Å": 0.25, "r²SCAN_eV": {"double_zeta": 3544.3, "triple_zeta": 3512.3, "quadruple_zeta": 3510.2}, "triple_over_quadruple_in_%": 0.1}, {"distance_Å": 0.7, "r²SCAN_eV": {"double_zeta": 267.6, "triple_zeta": 263.9, "quadruple_zeta": 263.7}, "triple_over_quadruple_in_%": 0.1}, {"distance_Å": 1.2, "r²SCAN_eV": {"double_zeta": 35.78, "triple_zeta": 35.07, "quadruple_zeta": 35.01}, "triple_over_quadruple_in_%": 0.1}, {"distance_Å": 2.0, "r²SCAN_eV": {"double_zeta": 2.675, "triple_zeta": 2.524, "quadruple_zeta": 2.505}, "triple_over_quadruple_in_%": 0.8}], "against_VASP": {"about": "How close VASP's PAW files can come. These are other runs than those above: r²SCAN without spin and with Fermi smearing of 0.3 eV, for the pair and its atoms, so that both codes treat spin and occupations alike. The values are free energies. VASP had its PBE-made files, a cubic box of 11 Å and the stated cutoff. Its error is against PySCF with all electrons, and includes those of its frozen cores, its overlapping spheres, its cutoff and its box, and that of PySCF's basis. The box's reached 3.5% in tests with Cs, at 3 eV. VASP's error is given as a percentage only where the all-electron repulsion is over 3 eV. A null is a run that didn't converge or finish, as VASP's may not where its spheres overlap far.", "values": [{"distance_Å": 0.7, "all_electrons_eV": 262.6, "VASP_eV": {"P and Ar at 400 eV": 279.7, "P_h and Ar_GW at 900 eV": 250.3}, "error_in_%": {"P and Ar at 400 eV": 6.5, "P_h and Ar_GW at 900 eV": -4.7}}, {"distance_Å": 0.8, "all_electrons_eV": 180.1, "VASP_eV": {"P and Ar at 400 eV": 197.8, "P_h and Ar_GW at 900 eV": 179.1}, "error_in_%": {"P and Ar at 400 eV": 9.8, "P_h and Ar_GW at 900 eV": -0.5}}, {"distance_Å": 0.9, "all_electrons_eV": 123.0, "VASP_eV": {"P and Ar at 400 eV": 131.2, "P_h and Ar_GW at 900 eV": 122.6}, "error_in_%": {"P and Ar at 400 eV": 6.7, "P_h and Ar_GW at 900 eV": -0.3}}, {"distance_Å": 1.0, "all_electrons_eV": 81.2, "VASP_eV": {"P and Ar at 400 eV": 82.83, "P_h and Ar_GW at 900 eV": 80.63}, "error_in_%": {"P and Ar at 400 eV": 2.0, "P_h and Ar_GW at 900 eV": -0.7}}, {"distance_Å": 1.1, "all_electrons_eV": 52.45, "VASP_eV": {"P and Ar at 400 eV": 51.74, "P_h and Ar_GW at 900 eV": 51.95}, "error_in_%": {"P and Ar at 400 eV": -1.4, "P_h and Ar_GW at 900 eV": -1.0}}, {"distance_Å": 1.2, "all_electrons_eV": 33.59, "VASP_eV": {"P and Ar at 400 eV": 32.57, "P_h and Ar_GW at 900 eV": 33.26}, "error_in_%": {"P and Ar at 400 eV": -3.1, "P_h and Ar_GW at 900 eV": -1.0}}, {"distance_Å": 1.3, "all_electrons_eV": 21.49, "VASP_eV": {"P and Ar at 400 eV": 20.76, "P_h and Ar_GW at 900 eV": 21.3}, "error_in_%": {"P and Ar at 400 eV": -3.4, "P_h and Ar_GW at 900 eV": -0.9}}, {"distance_Å": 1.4, "all_electrons_eV": 13.77, "VASP_eV": {"P and Ar at 400 eV": 13.36, "P_h and Ar_GW at 900 eV": 13.65}, "error_in_%": {"P and Ar at 400 eV": -3.0, "P_h and Ar_GW at 900 eV": -0.9}}, {"distance_Å": 1.5, "all_electrons_eV": 8.864, "VASP_eV": {"P and Ar at 400 eV": 8.646, "P_h and Ar_GW at 900 eV": 8.781}, "error_in_%": {"P and Ar at 400 eV": -2.5, "P_h and Ar_GW at 900 eV": -0.9}}, {"distance_Å": 1.6, "all_electrons_eV": 5.739, "VASP_eV": {"P and Ar at 400 eV": 5.619, "P_h and Ar_GW at 900 eV": 5.676}, "error_in_%": {"P and Ar at 400 eV": -2.1, "P_h and Ar_GW at 900 eV": -1.1}}, {"distance_Å": 1.8, "all_electrons_eV": 2.474, "VASP_eV": {"P and Ar at 400 eV": 2.442, "P_h and Ar_GW at 900 eV": 2.441}}, {"distance_Å": 2.0, "all_electrons_eV": 1.157, "VASP_eV": {"P and Ar at 400 eV": 1.151, "P_h and Ar_GW at 900 eV": 1.139}}]}, "run_times": ["a free atom's levels in PySCF, in r²SCAN and then Hartree–Fock, to choose its frozen core, 2 runs (1 atoms): 3 s each on 16 vCPUs (AMD EPYC).", "all-electron runs of a free atom in PySCF: a search of its configurations in r²SCAN, and then LDA, PBE0, ωB97M-V, Hartree–Fock, MP2 and CCSD(T), 2 runs (1 atoms): 8 to 14 s each on 16 vCPUs (AMD EPYC).", "all-electron runs of the pair at each distance in PySCF: a search of its configurations in r²SCAN, and then LDA, PBE0, ωB97M-V, Hartree–Fock, MP2 and CCSD(T) (2 atoms): 2,575 s on 16 vCPUs (AMD EPYC).", "a search of the pair's configurations, in all-electron Hartree–Fock in PySCF (2 atoms): 69 s on 16 vCPUs (AMD EPYC).", "all-electron r²SCAN single points without spin in PySCF, of the pair and its atoms (2 atoms): 29 s on 16 vCPUs (AMD EPYC)."]}